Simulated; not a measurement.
{"material": "amorphous B₀.₆Si₀.₄O₁.₄₆N₀.₁₆ on 4H-SiC", "family": "amorphous insulators on GaN and silicon carbide", "design": {"channel": "4H-SiC", "host": "B", "guest": "Si", "share": 0.4, "nitrogen": 0.1}, "what": "one periodic stack of amorphous B₀.₆Si₀.₄O₁.₄₆N₀.₁₆ and 4H-SiC(0001), with two interfaces", "formula": "B27C120H24N9O75Si138", "method": "Quenched from the melt with the learned potential PET-MAD, and partly relaxed in r²SCAN with the channel's inner planes held. The barriers use this stack's line-up, HSE06 edges for the channel, and dielectric-dependent PBE0 edges for the vibrating glass. The channel is two mirrored halves, whose backs are capped with hydrogen and face each other across a gap.", "check_against_measurements": {"summary": "Barriers for holes were compared with 18 photoemission values from three groups, mostly of simple oxides on GaN. A change of insulator within one group's values was 0.63 eV off, against 1.03 eV for predicting no change, but among the metal oxides alone it was hardly better than predicting no change. Barriers for electrons failed the same check (1.6 eV off, no better than no change), and oxynitrides, the interface's own dipole and the other properties are unchecked.", "properties": {"barrier for holes": {"bar": "missed, with an error in a change of 0.63 eV, where 0.5 was allowed and predicting no change gives 1.03", "least_change_taken_as_resolved": "0.65 eV"}}, "failed": {"barrier for electrons": "an error in a change of 1.63 eV, against a bar of 0.50 and 1.60 for predicting no change"}}, "known_limit": "Against 12 measured cases on GaN and SiC, ten of this method's conduction edges were within about 0.8 eV, as often high as low. MgO's was about 3 eV too low, and that of an oxide of Al and Ti 1.5 eV too high. So a change in the barrier for electrons between insulators was no better than predicting none.", "caveats": ["By our own rule, a cell is partly crystallised if its cations' strongest Bragg peak is over half a perfect crystal's. Glassy ones have 0.15 to 0.4 of it, and some lie between.", "The hybrid's gaps of these glasses can miss those of real films by about 2 eV either way. Silica's is 9.9 eV against a measured 8.9 (Afanas'ev and Stesmans, 2000), and MgO's barriers on GaN are 2.3 eV for holes and 0.1 for electrons, against a measured 1.2 and 2.8 (Supardan and colleagues, 2019)."], "quench_ps": 13.8, "partly_crystallised": false, "strongest_bragg_peak_of_the_cations": 0.234, "barriers_ev": {"electrons": 3.145, "holes": 3.01}, "r2scan_gap_at_one_k_point_ev": 1.794, "largest_force_left_ev_angstrom": 0.042, "structure_from_learned_potential": {"lattice_angstrom": [[9.228, 5.328, 0.0], [-9.228, 5.328, 0.0], [0.0, 0.0, 46.285]], "sites_fractional": [["Si", 0.9946, 0.5038, 0.5923], ["Si", 0.1667, 0.8293, 0.5903], ["Si", 0.0018, 0.0057, 0.5916], ["Si", 0.1675, 0.3355, 0.5921], ["Si", 0.3258, 0.6625, 0.5889], ["Si", 0.332, 0.1579, 0.5932], ["Si", 0.4931, 0.4977, 0.5912], ["Si", 0.6482, 0.8293, 0.5937], ["Si", 0.4969, 0.9992, 0.59], ["Si", 0.6634, 0.3318, 0.5929], ["Si", 0.8233, 0.6693, 0.592], ["Si", 0.8307, 0.1595, 0.5938], ["C", 0.1605, 0.6621, 0.5767], ["C", 0.3308, 0.9966, 0.5772], ["C", 0.1697, 0.1692, 0.5787], ["C", 0.3294, 0.4979, 0.5766], ["C", 0.4918, 0.8317, 0.577], ["C", 0.4963, 0.3302, 0.5797], ["C", 0.6575, 0.6672, 0.5787], ["C", 0.826, 0.993, 0.5795], ["C", 0.6674, 0.1665, 0.5793], ["C", 0.8273, 0.5014, 0.5791], ["C", 0.9981, 0.8339, 0.5797], ["C", 0.9958, 0.3322, 0.5808], ["Si", 0.1655, 0.6657, 0.5367], ["Si", 0.3329, 0.9995, 0.537], ["Si", 0.168, 0.1677, 0.5378], ["Si", 0.3326, 0.4992, 0.5368], ["Si", 0.4991, 0.8331, 0.5369], ["Si", 0.4991, 0.3326, 0.5382], ["Si", 0.6649, 0.6673, 0.5378], ["Si", 0.8314, 0.9982, 0.5382], ["Si", 0.6675, 0.1671, 0.538], ["Si", 0.8321, 0.5002, 0.538], ["Si", 0.9995, 0.8335, 0.538], ["Si", 0.9991, 0.333, 0.5385], ["C", 0.1667, 0.5, 0.5242], ["C", 0.3333, 0.8333, 0.5242], ["C", 0.1667, 1.0, 0.5242], ["C", 0.3333, 0.3333, 0.5242], ["C", 0.5, 0.6667, 0.5242], ["C", 0.5, 0.1667, 0.5242], ["C", 0.6667, 0.5, 0.5242], ["C", 0.8333, 0.8333, 0.5242], ["C", 0.6667, 1.0, 0.5242], ["C", 0.8333, 0.3333, 0.5242], ["C", 0.0, 0.6667, 0.5242], ["C", 0.0, 0.1667, 0.5242], ["Si", 0.1667, 0.5, 0.4833], ["Si", 0.3333, 0.8333, 0.4833], ["Si", 0.1667, 1.0, 0.4833], ["Si", 0.3333, 0.3333, 0.4833], ["Si", 0.5, 0.6667, 0.4833], ["Si", 0.5, 0.1667, 0.4833], ["Si", 0.6667, 0.5, 0.4833], ["Si", 0.8333, 0.8333, 0.4833], ["Si", 0.6667, 1.0, 0.4833], ["Si", 0.8333, 0.3333, 0.4833], ["Si", 0.0, 0.6667, 0.4833], ["Si", 0.0, 0.1667, 0.4833], ["C", 0.1667, 0.6667, 0.4697], ["C", 0.3333, 0.0, 0.4697], ["C", 0.1667, 0.1667, 0.4697], ["C", 0.3333, 0.5, 0.4697], ["C", 0.5, 0.8333, 0.4697], ["C", 0.5, 0.3333, 0.4697], ["C", 0.6667, 0.6667, 0.4697], ["C", 0.8333, 0.0, 0.4697], ["C", 0.6667, 0.1667, 0.4697], ["C", 0.8333, 0.5, 0.4697], ["C", 0.0, 0.8333, 0.4697], ["C", 0.0, 0.3333, 0.4697], ["Si", 0.1667, 0.6667, 0.4289], ["Si", 0.3333, 0.0, 0.4289], ["Si", 0.1667, 0.1667, 0.4289], ["Si", 0.3333, 0.5, 0.4289], ["Si", 0.5, 0.8333, 0.4289], ["Si", 0.5, 0.3333, 0.4289], ["Si", 0.6667, 0.6667, 0.4289], ["Si", 0.8333, 0.0, 0.4289], ["Si", 0.6667, 0.1667, 0.4289], ["Si", 0.8333, 0.5, 0.4289], ["Si", 0.0, 0.8333, 0.4289], ["Si", 0.0, 0.3333, 0.4289], ["C", 1.0, 0.5, 0.4154], ["C", 0.1667, 0.8333, 0.4154], ["C", 0.0, 0.0, 0.4154], ["C", 0.1667, 0.3333, 0.4154], ["C", 0.3333, 0.6667, 0.4154], ["C", 0.3333, 0.1667, 0.4154], ["C", 0.5, 0.5, 0.4154], ["C", 0.6667, 0.8333, 0.4154], ["C", 0.5, 1.0, 0.4154], ["C", 0.6667, 0.3333, 0.4154], ["C", 0.8333, 0.6667, 0.4154], ["C", 0.8333, 0.1667, 0.4154], ["Si", 1.0, 0.5, 0.3745], ["Si", 0.1667, 0.8333, 0.3745], ["Si", 0.0, 0.0, 0.3745], ["Si", 0.1667, 0.3333, 0.3745], ["Si", 0.3333, 0.6667, 0.3745], ["Si", 0.3333, 0.1667, 0.3745], ["Si", 0.5, 0.5, 0.3745], ["Si", 0.6667, 0.8333, 0.3745], ["Si", 0.5, 1.0, 0.3745], ["Si", 0.6667, 0.3333, 0.3745], ["Si", 0.8333, 0.6667, 0.3745], ["Si", 0.8333, 0.1667, 0.3745], ["C", 0.1667, 0.6667, 0.3609], ["C", 0.3333, 0.0, 0.3609], ["C", 0.1667, 0.1667, 0.3609], ["C", 0.3333, 0.5, 0.3609], ["C", 0.5, 0.8333, 0.3609], ["C", 0.5, 0.3333, 0.3609], ["C", 0.6667, 0.6667, 0.3609], ["C", 0.8333, 0.0, 0.3609], ["C", 0.6667, 0.1667, 0.3609], ["C", 0.8333, 0.5, 0.3609], ["C", 0.0, 0.8333, 0.3609], ["C", 0.0, 0.3333, 0.3609], ["H", 0.1667, 0.6667, 0.3377], ["H", 0.3333, 0.0, 0.3377], ["H", 0.1667, 0.1667, 0.3377], ["H", 0.3333, 0.5, 0.3377], ["H", 0.5, 0.8333, 0.3377], ["H", 0.5, 0.3333, 0.3377], ["H", 0.6667, 0.6667, 0.3377], ["H", 0.8333, 0.0, 0.3377], ["H", 0.6667, 0.1667, 0.3377], ["H", 0.8333, 0.5, 0.3377], ["H", 0.0, 0.8333, 0.3377], ["H", 0.0, 0.3333, 0.3377], ["Si", 0.9963, 0.5065, 0.9987], ["Si", 0.1689, 0.8369, 0.0069], ["Si", 0.0028, 0.0032, 0.9976], ["Si", 0.1731, 0.3484, 0.9977], ["Si", 0.3378, 0.667, 0.0018], ["Si", 0.3424, 0.1814, 0.9967], ["Si", 0.5024, 0.4976, 0.0004], ["Si", 0.6661, 0.8354, 0.0005], ["Si", 0.5022, 0.9984, 0.9985], ["Si", 0.6608, 0.3337, 0.9999], ["Si", 0.8273, 0.6703, 0.0], ["Si", 0.8375, 0.1718, 0.997], ["C", 0.1677, 0.6686, 0.0135], ["C", 0.3363, 0.0066, 0.0111], ["C", 0.1685, 0.1732, 0.01], ["C", 0.3366, 0.5019, 0.0147], ["C", 0.5006, 0.8361, 0.0149], ["C", 0.4993, 0.3338, 0.0158], ["C", 0.6648, 0.6693, 0.0143], ["C", 0.8366, 0.003, 0.0121], ["C", 0.6676, 0.1669, 0.012], ["C", 0.8308, 0.5038, 0.0129], ["C", 0.0006, 0.8359, 0.0133], ["C", 0.0023, 0.341, 0.0119], ["Si", 0.1665, 0.666, 0.055], ["Si", 0.3351, 0.0026, 0.0542], ["Si", 0.1673, 0.1689, 0.0528], ["Si", 0.3341, 0.4996, 0.0547], ["Si", 0.5008, 0.834, 0.0548], ["Si", 0.4994, 0.3333, 0.0549], ["Si", 0.6657, 0.6665, 0.0546], ["Si", 0.8343, 0.0011, 0.0535], ["Si", 0.6671, 0.1663, 0.0534], ["Si", 0.8322, 0.5001, 0.054], ["Si", 0.9994, 0.8338, 0.0549], ["Si", 0.0002, 0.3345, 0.0534], ["C", 0.1667, 0.5, 0.0679], ["C", 0.3333, 0.8333, 0.0679], ["C", 0.1667, 1.0, 0.0679], ["C", 0.3333, 0.3333, 0.0679], ["C", 0.5, 0.6667, 0.0679], ["C", 0.5, 0.1667, 0.0679], ["C", 0.6667, 0.5, 0.0679], ["C", 0.8333, 0.8333, 0.0679], ["C", 0.6667, 1.0, 0.0679], ["C", 0.8333, 0.3333, 0.0679], ["C", 0.0, 0.6667, 0.0679], ["C", 0.0, 0.1667, 0.0679], ["Si", 0.1667, 0.5, 0.1088], ["Si", 0.3333, 0.8333, 0.1088], ["Si", 0.1667, 1.0, 0.1088], ["Si", 0.3333, 0.3333, 0.1088], ["Si", 0.5, 0.6667, 0.1088], ["Si", 0.5, 0.1667, 0.1088], ["Si", 0.6667, 0.5, 0.1088], ["Si", 0.8333, 0.8333, 0.1088], ["Si", 0.6667, 1.0, 0.1088], ["Si", 0.8333, 0.3333, 0.1088], ["Si", 0.0, 0.6667, 0.1088], ["Si", 0.0, 0.1667, 0.1088], ["C", 0.1667, 0.6667, 0.1224], ["C", 0.3333, 0.0, 0.1224], ["C", 0.1667, 0.1667, 0.1224], ["C", 0.3333, 0.5, 0.1224], ["C", 0.5, 0.8333, 0.1224], ["C", 0.5, 0.3333, 0.1224], ["C", 0.6667, 0.6667, 0.1224], ["C", 0.8333, 0.0, 0.1224], ["C", 0.6667, 0.1667, 0.1224], ["C", 0.8333, 0.5, 0.1224], ["C", 0.0, 0.8333, 0.1224], ["C", 0.0, 0.3333, 0.1224], ["Si", 0.1667, 0.6667, 0.1632], ["Si", 0.3333, 0.0, 0.1632], ["Si", 0.1667, 0.1667, 0.1632], ["Si", 0.3333, 0.5, 0.1632], ["Si", 0.5, 0.8333, 0.1632], ["Si", 0.5, 0.3333, 0.1632], ["Si", 0.6667, 0.6667, 0.1632], ["Si", 0.8333, 0.0, 0.1632], ["Si", 0.6667, 0.1667, 0.1632], ["Si", 0.8333, 0.5, 0.1632], ["Si", 0.0, 0.8333, 0.1632], ["Si", 0.0, 0.3333, 0.1632], ["C", 1.0, 0.5, 0.1767], ["C", 0.1667, 0.8333, 0.1767], ["C", 0.0, 0.0, 0.1767], ["C", 0.1667, 0.3333, 0.1767], ["C", 0.3333, 0.6667, 0.1767], ["C", 0.3333, 0.1667, 0.1767], ["C", 0.5, 0.5, 0.1767], ["C", 0.6667, 0.8333, 0.1767], ["C", 0.5, 1.0, 0.1767], ["C", 0.6667, 0.3333, 0.1767], ["C", 0.8333, 0.6667, 0.1767], ["C", 0.8333, 0.1667, 0.1767], ["Si", 1.0, 0.5, 0.2176], ["Si", 0.1667, 0.8333, 0.2176], ["Si", 0.0, 0.0, 0.2176], ["Si", 0.1667, 0.3333, 0.2176], ["Si", 0.3333, 0.6667, 0.2176], ["Si", 0.3333, 0.1667, 0.2176], ["Si", 0.5, 0.5, 0.2176], ["Si", 0.6667, 0.8333, 0.2176], ["Si", 0.5, 1.0, 0.2176], ["Si", 0.6667, 0.3333, 0.2176], ["Si", 0.8333, 0.6667, 0.2176], ["Si", 0.8333, 0.1667, 0.2176], ["C", 0.1667, 0.6667, 0.2312], ["C", 0.3333, 0.0, 0.2312], ["C", 0.1667, 0.1667, 0.2312], ["C", 0.3333, 0.5, 0.2312], ["C", 0.5, 0.8333, 0.2312], ["C", 0.5, 0.3333, 0.2312], ["C", 0.6667, 0.6667, 0.2312], ["C", 0.8333, 0.0, 0.2312], ["C", 0.6667, 0.1667, 0.2312], ["C", 0.8333, 0.5, 0.2312], ["C", 0.0, 0.8333, 0.2312], ["C", 0.0, 0.3333, 0.2312], ["H", 0.1667, 0.6667, 0.2543], ["H", 0.3333, 0.0, 0.2543], ["H", 0.1667, 0.1667, 0.2543], ["H", 0.3333, 0.5, 0.2543], ["H", 0.5, 0.8333, 0.2543], ["H", 0.5, 0.3333, 0.2543], ["H", 0.6667, 0.6667, 0.2543], ["H", 0.8333, 0.0, 0.2543], ["H", 0.6667, 0.1667, 0.2543], ["H", 0.8333, 0.5, 0.2543], ["H", 0.0, 0.8333, 0.2543], ["H", 0.0, 0.3333, 0.2543], ["Si", 0.8464, 0.7534, 0.6583], ["O", 0.155, 0.8419, 0.7114], ["Si", 0.926, 0.8282, 0.9433], ["O", 0.201, 0.3071, 0.7119], ["Si", 0.5152, 0.8953, 0.6501], ["N", 0.2582, 0.2414, 0.7654], ["O", 0.4732, 0.3988, 0.8576], ["O", 0.2348, 0.2539, 0.8718], ["O", 0.9691, 0.2923, 0.9125], ["O", 0.5848, 0.6654, 0.7902], ["O", 0.8017, 0.5095, 0.9263], ["O", 0.024, 0.0462, 0.626], ["B", 0.8916, 0.9422, 0.8927], ["O", 0.7777, 0.0589, 0.8274], ["O", 0.5253, 0.1816, 0.668], ["B", 0.8593, 0.0513, 0.8496], ["Si", 0.1851, 0.0053, 0.7085], ["B", 0.3989, 0.8123, 0.7957], ["O", 0.5089, 0.477, 0.6928], ["B", 0.9139, 0.2422, 0.9374], ["O", 0.5004, 0.9996, 0.6258], ["O", 0.3906, 0.9111, 0.7789], ["O", 0.8429, 0.8453, 0.9151], ["O", 0.3332, 0.667, 0.7823], ["O", 0.0043, 0.1528, 0.8504], ["B", 0.5156, 0.348, 0.9537], ["O", 0.6919, 0.4278, 0.6738], ["B", 0.2908, 0.5269, 0.9498], ["O", 0.2334, 0.1632, 0.8151], ["O", 0.5409, 0.3742, 0.9229], ["O", 0.73, 0.9253, 0.7213], ["N", 0.1195, 0.4233, 0.7562], ["B", 0.3672, 0.2696, 0.8677], ["B", 0.9762, 0.2853, 0.7575], ["O", 0.4898, 0.9609, 0.9635], ["O", 0.9441, 0.1956, 0.7337], ["B", 0.1938, 0.0178, 0.8146], ["N", 0.3681, 0.8874, 0.6709], ["O", 0.0004, 0.5354, 0.9642], ["O", 0.7155, 0.7167, 0.7461], ["B", 0.6668, 0.7767, 0.7271], ["O", 0.7453, 0.6607, 0.6846], ["O", 0.0374, 0.0427, 0.892], ["O", 0.339, 0.1234, 0.6272], ["B", 0.4814, 0.0621, 0.7822], ["O", 0.6858, 0.5588, 0.8341], ["O", 0.9828, 0.1716, 0.6762], ["Si", 0.2408, 0.7661, 0.6973], ["O", 0.3151, 0.1014, 0.7309], ["O", 0.3954, 0.9357, 0.8674], ["O", 0.8352, 0.1331, 0.6292], ["B", 0.2142, 0.5664, 0.8643], ["O", 0.198, 0.395, 0.963], ["B", 0.3302, 0.1599, 0.7573], ["O", 0.6475, 0.8348, 0.9652], ["O", 0.8658, 0.3835, 0.8792], ["Si", 0.0784, 0.68, 0.6474], ["O", 0.3204, 0.6455, 0.6245], ["Si", 0.368, 0.0519, 0.6573], ["Si", 0.3661, 0.7855, 0.8529], ["B", 0.8099, 0.6275, 0.8194], ["O", 0.0351, 0.7682, 0.934], ["O", 0.1065, 0.9174, 0.7939], ["O", 0.1906, 0.3634, 0.6278], ["O", 0.4902, 0.7936, 0.9173], ["Si", 0.1819, 0.6079, 0.7579], ["O", 0.636, 0.3343, 0.966], ["O", 0.3258, 0.419, 0.8041], ["B", 0.674, 0.4631, 0.912], ["O", 0.7965, 0.679, 0.6265], ["O", 0.6373, 0.9595, 0.6759], ["O", 0.6623, 0.328, 0.6278], ["O", 0.3602, 0.5588, 0.6728], ["B", 0.6184, 0.4896, 0.8597], ["O", 0.6001, 0.8282, 0.6285], ["B", 0.6475, 0.5164, 0.6849], ["O", 0.0581, 0.5541, 0.9097], ["Si", 0.0348, 0.1688, 0.7087], ["O", 0.8197, 0.7005, 0.9658], ["O", 0.6951, 0.5199, 0.884], ["O", 0.2022, 0.6558, 0.8431], ["Si", 0.333, 0.5111, 0.6395], ["O", 0.9959, 0.5355, 0.6272], ["O", 0.3761, 0.2128, 0.9625], ["B", 0.6232, 0.3093, 0.6563], ["O", 0.8912, 0.2382, 0.7808], ["B", 0.7101, 0.6893, 0.7751], ["O", 0.6175, 0.1093, 0.7905], ["O", 0.0441, 0.0224, 0.7139], ["B", 0.0065, 0.4218, 0.894], ["N", 0.8221, 0.6806, 0.7893], ["O", 0.0826, 0.6656, 0.7734], ["O", 0.4265, 0.1516, 0.7763], ["B", 0.4724, 0.5851, 0.6914], ["O", 0.0034, 0.9779, 0.9624], ["N", 0.3645, 0.6572, 0.8751], ["Si", 0.7738, 0.186, 0.8075], ["O", 0.1819, 0.8128, 0.625], ["O", 0.3945, 0.1558, 0.8699], ["B", 0.8359, 0.3586, 0.8525], ["B", 0.3948, 0.6601, 0.9053], ["O", 0.8401, 0.9006, 0.6613], ["O", 0.4569, 0.8283, 0.8219], ["B", 0.3441, 0.0242, 0.8585], ["Si", 0.9174, 0.0652, 0.6488], ["O", 0.9525, 0.6663, 0.8263], ["Si", 0.0065, 0.7383, 0.7938], ["N", 0.8511, 0.1799, 0.9612], ["N", 0.5502, 0.7225, 0.7054], ["O", 0.1099, 0.4364, 0.8725], ["Si", 0.2426, 0.3683, 0.7444], ["O", 0.5081, 0.4762, 0.9661], ["O", 0.3213, 0.5336, 0.9209], ["O", 0.4723, 0.5027, 0.6266], ["O", 0.1396, 0.6343, 0.675], ["O", 0.8034, 0.9427, 0.8705], ["B", 0.0937, 0.1529, 0.8721], ["B", 0.6335, 0.8776, 0.6983], ["Si", 0.4174, 0.5612, 0.7839], ["O", 0.2423, 0.0571, 0.6762], ["O", 0.9967, 0.7569, 0.6621], ["O", 0.3981, 0.5146, 0.7499], ["N", 0.797, 0.3291, 0.8256], ["Si", 0.9707, 0.5907, 0.9332], ["B", 0.2707, 0.2734, 0.7961], ["O", 0.2454, 0.9673, 0.8357], ["Si", 0.4978, 0.8187, 0.9518], ["O", 0.2547, 0.6852, 0.727], ["N", 0.3498, 0.6642, 0.9651]]}, "structure_after_r2scan": {"lattice_angstrom": [[9.228, 5.328, 0.0], [-9.228, 5.328, 0.0], [0.0, 0.0, 46.285]], "sites_fractional": [["Si", 0.997, 0.5031, 0.5923], ["Si", 0.1699, 0.8286, 0.5905], ["Si", 0.0043, 0.0044, 0.5919], ["Si", 0.1697, 0.3345, 0.5926], ["Si", 0.3282, 0.6611, 0.5894], ["Si", 0.335, 0.1578, 0.593], ["Si", 0.4961, 0.4969, 0.5913], ["Si", 0.6523, 0.829, 0.5934], ["Si", 0.4982, 0.998, 0.5903], ["Si", 0.6654, 0.3306, 0.5932], ["Si", 0.826, 0.667, 0.5924], ["Si", 0.8336, 0.1584, 0.5944], ["C", 0.1631, 0.6614, 0.5768], ["C", 0.3327, 0.9958, 0.5772], ["C", 0.1715, 0.1683, 0.5789], ["C", 0.3316, 0.497, 0.5767], ["C", 0.4938, 0.831, 0.5774], ["C", 0.4989, 0.3299, 0.5796], ["C", 0.6608, 0.6665, 0.5789], ["C", 0.8291, 0.993, 0.5795], ["C", 0.6691, 0.1649, 0.5798], ["C", 0.8291, 0.4997, 0.5792], ["C", 0.0004, 0.8327, 0.5801], ["C", 0.9978, 0.3314, 0.5812], ["Si", 0.166, 0.6655, 0.5369], ["Si", 0.3331, 0.9992, 0.5371], ["Si", 0.1685, 0.1677, 0.538], ["Si", 0.3328, 0.499, 0.5369], ["Si", 0.499, 0.8329, 0.5371], ["Si", 0.4996, 0.3326, 0.5382], ["Si", 0.6654, 0.6671, 0.5379], ["Si", 0.8319, 0.9981, 0.5382], ["Si", 0.6679, 0.1666, 0.5382], ["Si", 0.8323, 0.4999, 0.5381], ["Si", 0.9999, 0.8332, 0.5382], ["Si", 0.9994, 0.3328, 0.5386], ["C", 0.1667, 0.5, 0.5242], ["C", 0.3333, 0.8333, 0.5242], ["C", 0.1667, 1.0, 0.5242], ["C", 0.3333, 0.3333, 0.5242], ["C", 0.5, 0.6667, 0.5242], ["C", 0.5, 0.1667, 0.5242], ["C", 0.6667, 0.5, 0.5242], ["C", 0.8333, 0.8333, 0.5242], ["C", 0.6667, 1.0, 0.5242], ["C", 0.8333, 0.3333, 0.5242], ["C", 0.0, 0.6667, 0.5242], ["C", 0.0, 0.1667, 0.5242], ["Si", 0.1667, 0.5, 0.4833], ["Si", 0.3333, 0.8333, 0.4833], ["Si", 0.1667, 1.0, 0.4833], ["Si", 0.3333, 0.3333, 0.4833], ["Si", 0.5, 0.6667, 0.4833], ["Si", 0.5, 0.1667, 0.4833], ["Si", 0.6667, 0.5, 0.4833], ["Si", 0.8333, 0.8333, 0.4833], ["Si", 0.6667, 1.0, 0.4833], ["Si", 0.8333, 0.3333, 0.4833], ["Si", 0.0, 0.6667, 0.4833], ["Si", 0.0, 0.1667, 0.4833], ["C", 0.1667, 0.6667, 0.4697], ["C", 0.3333, 0.0, 0.4697], ["C", 0.1667, 0.1667, 0.4697], ["C", 0.3333, 0.5, 0.4697], ["C", 0.5, 0.8333, 0.4697], ["C", 0.5, 0.3333, 0.4697], ["C", 0.6667, 0.6667, 0.4697], ["C", 0.8333, 0.0, 0.4697], ["C", 0.6667, 0.1667, 0.4697], ["C", 0.8333, 0.5, 0.4697], ["C", 0.0, 0.8333, 0.4697], ["C", 0.0, 0.3333, 0.4697], ["Si", 0.1667, 0.6667, 0.4289], ["Si", 0.3333, 0.0, 0.4289], ["Si", 0.1667, 0.1667, 0.4289], ["Si", 0.3333, 0.5, 0.4289], ["Si", 0.5, 0.8333, 0.4289], ["Si", 0.5, 0.3333, 0.4289], ["Si", 0.6667, 0.6667, 0.4289], ["Si", 0.8333, 0.0, 0.4289], ["Si", 0.6667, 0.1667, 0.4289], ["Si", 0.8333, 0.5, 0.4289], ["Si", 0.0, 0.8333, 0.4289], ["Si", 0.0, 0.3333, 0.4289], ["C", 1.0, 0.5, 0.4154], ["C", 0.1667, 0.8333, 0.4154], ["C", 0.0, 0.0, 0.4154], ["C", 0.1667, 0.3333, 0.4154], ["C", 0.3333, 0.6667, 0.4154], ["C", 0.3333, 0.1667, 0.4154], ["C", 0.5, 0.5, 0.4154], ["C", 0.6667, 0.8333, 0.4154], ["C", 0.5, 1.0, 0.4154], ["C", 0.6667, 0.3333, 0.4154], ["C", 0.8333, 0.6667, 0.4154], ["C", 0.8333, 0.1667, 0.4154], ["Si", 1.0, 0.5, 0.3745], ["Si", 0.1667, 0.8333, 0.3745], ["Si", 0.0, 0.0, 0.3745], ["Si", 0.1667, 0.3333, 0.3745], ["Si", 0.3333, 0.6667, 0.3745], ["Si", 0.3333, 0.1667, 0.3745], ["Si", 0.5, 0.5, 0.3745], ["Si", 0.6667, 0.8333, 0.3745], ["Si", 0.5, 1.0, 0.3745], ["Si", 0.6667, 0.3333, 0.3745], ["Si", 0.8333, 0.6667, 0.3745], ["Si", 0.8333, 0.1667, 0.3745], ["C", 0.1667, 0.6667, 0.3609], ["C", 0.3333, 0.0, 0.3609], ["C", 0.1667, 0.1667, 0.3609], ["C", 0.3333, 0.5, 0.3609], ["C", 0.5, 0.8333, 0.3609], ["C", 0.5, 0.3333, 0.3609], ["C", 0.6667, 0.6667, 0.3609], ["C", 0.8333, 0.0, 0.3609], ["C", 0.6667, 0.1667, 0.3609], ["C", 0.8333, 0.5, 0.3609], ["C", 0.0, 0.8333, 0.3609], ["C", 0.0, 0.3333, 0.3609], ["H", 0.1667, 0.6667, 0.3377], ["H", 0.3333, 0.0, 0.3377], ["H", 0.1667, 0.1667, 0.3377], ["H", 0.3333, 0.5, 0.3377], ["H", 0.5, 0.8333, 0.3377], ["H", 0.5, 0.3333, 0.3377], ["H", 0.6667, 0.6667, 0.3377], ["H", 0.8333, 0.0, 0.3377], ["H", 0.6667, 0.1667, 0.3377], ["H", 0.8333, 0.5, 0.3377], ["H", 0.0, 0.8333, 0.3377], ["H", 0.0, 0.3333, 0.3377], ["Si", 0.9966, 0.5045, 0.9991], ["Si", 0.1688, 0.8355, 0.0066], ["Si", 0.0047, 0.0025, 0.9983], ["Si", 0.1729, 0.3464, 0.9984], ["Si", 0.3378, 0.6656, 0.002], ["Si", 0.3426, 0.1802, 0.9971], ["Si", 0.5033, 0.4973, 0.0008], ["Si", 0.6666, 0.8345, 0.0006], ["Si", 0.5021, 0.9966, 0.9985], ["Si", 0.6621, 0.333, 0.0002], ["Si", 0.8285, 0.6704, 0.0002], ["Si", 0.8381, 0.1702, 0.9974], ["C", 0.1678, 0.6676, 0.0136], ["C", 0.3364, 0.0053, 0.0111], ["C", 0.1694, 0.1726, 0.0105], ["C", 0.3372, 0.5008, 0.0149], ["C", 0.5011, 0.835, 0.015], ["C", 0.5005, 0.3333, 0.0159], ["C", 0.6655, 0.6687, 0.0143], ["C", 0.8373, 0.0016, 0.0122], ["C", 0.6679, 0.1659, 0.0119], ["C", 0.8316, 0.5032, 0.0129], ["C", 0.0014, 0.835, 0.0138], ["C", 0.0023, 0.3395, 0.0123], ["Si", 0.1665, 0.666, 0.055], ["Si", 0.3348, 0.002, 0.0542], ["Si", 0.1674, 0.1688, 0.0529], ["Si", 0.3343, 0.4995, 0.0547], ["Si", 0.5008, 0.8337, 0.0548], ["Si", 0.4995, 0.3332, 0.0549], ["Si", 0.6657, 0.6662, 0.0545], ["Si", 0.8343, 0.0007, 0.0535], ["Si", 0.6669, 0.1659, 0.0533], ["Si", 0.8322, 0.5, 0.0539], ["Si", 0.9995, 0.8333, 0.055], ["Si", 0.0001, 0.3342, 0.0534], ["C", 0.1667, 0.5, 0.0679], ["C", 0.3333, 0.8333, 0.0679], ["C", 0.1667, 1.0, 0.0679], ["C", 0.3333, 0.3333, 0.0679], ["C", 0.5, 0.6667, 0.0679], ["C", 0.5, 0.1667, 0.0679], ["C", 0.6667, 0.5, 0.0679], ["C", 0.8333, 0.8333, 0.0679], ["C", 0.6667, 1.0, 0.0679], ["C", 0.8333, 0.3333, 0.0679], ["C", 0.0, 0.6667, 0.0679], ["C", 0.0, 0.1667, 0.0679], ["Si", 0.1667, 0.5, 0.1088], ["Si", 0.3333, 0.8333, 0.1088], ["Si", 0.1667, 1.0, 0.1088], ["Si", 0.3333, 0.3333, 0.1088], ["Si", 0.5, 0.6667, 0.1088], ["Si", 0.5, 0.1667, 0.1088], ["Si", 0.6667, 0.5, 0.1088], ["Si", 0.8333, 0.8333, 0.1088], ["Si", 0.6667, 1.0, 0.1088], ["Si", 0.8333, 0.3333, 0.1088], ["Si", 0.0, 0.6667, 0.1088], ["Si", 0.0, 0.1667, 0.1088], ["C", 0.1667, 0.6667, 0.1224], ["C", 0.3333, 0.0, 0.1224], ["C", 0.1667, 0.1667, 0.1224], ["C", 0.3333, 0.5, 0.1224], ["C", 0.5, 0.8333, 0.1224], ["C", 0.5, 0.3333, 0.1224], ["C", 0.6667, 0.6667, 0.1224], ["C", 0.8333, 0.0, 0.1224], ["C", 0.6667, 0.1667, 0.1224], ["C", 0.8333, 0.5, 0.1224], ["C", 0.0, 0.8333, 0.1224], ["C", 0.0, 0.3333, 0.1224], ["Si", 0.1667, 0.6667, 0.1632], ["Si", 0.3333, 0.0, 0.1632], ["Si", 0.1667, 0.1667, 0.1632], ["Si", 0.3333, 0.5, 0.1632], ["Si", 0.5, 0.8333, 0.1632], ["Si", 0.5, 0.3333, 0.1632], ["Si", 0.6667, 0.6667, 0.1632], ["Si", 0.8333, 0.0, 0.1632], ["Si", 0.6667, 0.1667, 0.1632], ["Si", 0.8333, 0.5, 0.1632], ["Si", 0.0, 0.8333, 0.1632], ["Si", 0.0, 0.3333, 0.1632], ["C", 1.0, 0.5, 0.1767], ["C", 0.1667, 0.8333, 0.1767], ["C", 0.0, 0.0, 0.1767], ["C", 0.1667, 0.3333, 0.1767], ["C", 0.3333, 0.6667, 0.1767], ["C", 0.3333, 0.1667, 0.1767], ["C", 0.5, 0.5, 0.1767], ["C", 0.6667, 0.8333, 0.1767], ["C", 0.5, 1.0, 0.1767], ["C", 0.6667, 0.3333, 0.1767], ["C", 0.8333, 0.6667, 0.1767], ["C", 0.8333, 0.1667, 0.1767], ["Si", 1.0, 0.5, 0.2176], ["Si", 0.1667, 0.8333, 0.2176], ["Si", 0.0, 0.0, 0.2176], ["Si", 0.1667, 0.3333, 0.2176], ["Si", 0.3333, 0.6667, 0.2176], ["Si", 0.3333, 0.1667, 0.2176], ["Si", 0.5, 0.5, 0.2176], ["Si", 0.6667, 0.8333, 0.2176], ["Si", 0.5, 1.0, 0.2176], ["Si", 0.6667, 0.3333, 0.2176], ["Si", 0.8333, 0.6667, 0.2176], ["Si", 0.8333, 0.1667, 0.2176], ["C", 0.1667, 0.6667, 0.2312], ["C", 0.3333, 0.0, 0.2312], ["C", 0.1667, 0.1667, 0.2312], ["C", 0.3333, 0.5, 0.2312], ["C", 0.5, 0.8333, 0.2312], ["C", 0.5, 0.3333, 0.2312], ["C", 0.6667, 0.6667, 0.2312], ["C", 0.8333, 0.0, 0.2312], ["C", 0.6667, 0.1667, 0.2312], ["C", 0.8333, 0.5, 0.2312], ["C", 0.0, 0.8333, 0.2312], ["C", 0.0, 0.3333, 0.2312], ["H", 0.1667, 0.6667, 0.2543], ["H", 0.3333, 0.0, 0.2543], ["H", 0.1667, 0.1667, 0.2543], ["H", 0.3333, 0.5, 0.2543], ["H", 0.5, 0.8333, 0.2543], ["H", 0.5, 0.3333, 0.2543], ["H", 0.6667, 0.6667, 0.2543], ["H", 0.8333, 0.0, 0.2543], ["H", 0.6667, 0.1667, 0.2543], ["H", 0.8333, 0.5, 0.2543], ["H", 0.0, 0.8333, 0.2543], ["H", 0.0, 0.3333, 0.2543], ["Si", 0.8564, 0.748, 0.6584], ["O", 0.1718, 0.8331, 0.7121], ["Si", 0.9374, 0.8306, 0.9438], ["O", 0.2148, 0.293, 0.7104], ["Si", 0.5259, 0.8932, 0.6506], ["N", 0.2839, 0.2318, 0.7635], ["O", 0.5052, 0.3672, 0.8532], ["O", 0.2656, 0.2581, 0.8698], ["O", 0.9792, 0.2901, 0.9139], ["O", 0.6094, 0.6544, 0.7877], ["O", 0.8049, 0.5089, 0.9267], ["O", 0.026, 0.0428, 0.6263], ["B", 0.9184, 0.9541, 0.8927], ["O", 0.8053, 0.0598, 0.8261], ["O", 0.5318, 0.1729, 0.6678], ["B", 0.8881, 0.0553, 0.8484], ["Si", 0.2023, 0.9957, 0.7071], ["B", 0.4254, 0.7998, 0.7941], ["O", 0.5228, 0.4726, 0.6914], ["B", 0.9171, 0.2375, 0.9382], ["O", 0.4985, 0.9956, 0.6268], ["O", 0.4198, 0.8995, 0.7772], ["O", 0.8657, 0.8571, 0.915], ["O", 0.3587, 0.6558, 0.7803], ["O", 0.034, 0.1539, 0.8485], ["B", 0.5169, 0.3477, 0.9539], ["O", 0.7038, 0.4157, 0.6752], ["B", 0.2927, 0.5225, 0.9503], ["O", 0.2585, 0.1531, 0.8131], ["O", 0.5443, 0.3748, 0.923], ["O", 0.7536, 0.921, 0.7196], ["N", 0.1455, 0.4151, 0.7553], ["B", 0.3875, 0.2517, 0.865], ["B", 0.0015, 0.2809, 0.7581], ["O", 0.4882, 0.9559, 0.9636], ["O", 0.9661, 0.1815, 0.736], ["B", 0.2221, 0.0088, 0.8109], ["N", 0.3805, 0.8779, 0.6712], ["O", 0.0005, 0.5303, 0.9644], ["O", 0.7421, 0.7132, 0.744], ["B", 0.6923, 0.7724, 0.725], ["O", 0.7639, 0.652, 0.6853], ["O", 0.0642, 0.0555, 0.8923], ["O", 0.3484, 0.1262, 0.6268], ["B", 0.5061, 0.0509, 0.78], ["O", 0.7145, 0.5588, 0.8338], ["O", 0.9848, 0.1584, 0.6774], ["Si", 0.2549, 0.7574, 0.6969], ["O", 0.3387, 0.0978, 0.7275], ["O", 0.4072, 0.9138, 0.8657], ["O", 0.8385, 0.1297, 0.6299], ["B", 0.2252, 0.5512, 0.8637], ["O", 0.1981, 0.392, 0.9638], ["B", 0.3533, 0.15, 0.7546], ["O", 0.6471, 0.8325, 0.9654], ["O", 0.8689, 0.3706, 0.8801], ["Si", 0.0891, 0.6793, 0.6473], ["O", 0.3251, 0.6426, 0.625], ["Si", 0.3788, 0.0421, 0.6549], ["Si", 0.3822, 0.7654, 0.851], ["B", 0.8348, 0.6209, 0.818], ["O", 0.0423, 0.7645, 0.9352], ["O", 0.1278, 0.9089, 0.791], ["O", 0.1945, 0.361, 0.6283], ["O", 0.4916, 0.7855, 0.9174], ["Si", 0.2055, 0.5983, 0.7567], ["O", 0.6365, 0.3332, 0.9663], ["O", 0.3543, 0.4097, 0.8021], ["B", 0.6776, 0.4633, 0.9121], ["O", 0.8011, 0.6709, 0.6271], ["O", 0.6503, 0.9589, 0.6759], ["O", 0.6669, 0.326, 0.6281], ["O", 0.3708, 0.555, 0.6732], ["B", 0.6393, 0.4808, 0.8582], ["O", 0.6074, 0.8289, 0.6284], ["B", 0.662, 0.5089, 0.6847], ["O", 0.0602, 0.5489, 0.9098], ["Si", 0.0472, 0.1549, 0.709], ["O", 0.8247, 0.7049, 0.9659], ["O", 0.6997, 0.5224, 0.8843], ["O", 0.22, 0.636, 0.8404], ["Si", 0.338, 0.5082, 0.6398], ["O", 0.0014, 0.5361, 0.6272], ["O", 0.3774, 0.2133, 0.963], ["B", 0.6307, 0.3013, 0.6568], ["O", 0.918, 0.2489, 0.7814], ["B", 0.7353, 0.6805, 0.7727], ["O", 0.642, 0.1034, 0.7888], ["O", 0.0608, 0.0106, 0.7135], ["B", 0.0123, 0.4153, 0.8947], ["N", 0.8453, 0.6695, 0.7873], ["O", 0.1073, 0.6558, 0.7724], ["O", 0.4454, 0.1347, 0.7735], ["B", 0.4883, 0.5819, 0.6903], ["O", 0.014, 0.9784, 0.9633], ["N", 0.3747, 0.6409, 0.875], ["Si", 0.7946, 0.1846, 0.807], ["O", 0.1938, 0.8142, 0.6252], ["O", 0.3927, 0.1263, 0.8694], ["B", 0.8411, 0.3457, 0.8533], ["B", 0.4006, 0.6501, 0.9055], ["O", 0.8434, 0.8915, 0.6613], ["O", 0.4784, 0.8114, 0.8207], ["B", 0.3619, 0.0049, 0.8555], ["Si", 0.9183, 0.0579, 0.6493], ["O", 0.9789, 0.6631, 0.8247], ["Si", 0.0295, 0.73, 0.7918], ["N", 0.851, 0.1741, 0.9617], ["N", 0.5713, 0.7191, 0.7042], ["O", 0.1151, 0.428, 0.8734], ["Si", 0.2643, 0.3565, 0.7425], ["O", 0.5101, 0.4759, 0.9664], ["O", 0.3255, 0.5261, 0.9217], ["O", 0.477, 0.5014, 0.6266], ["O", 0.146, 0.6283, 0.6748], ["O", 0.8305, 0.9528, 0.8703], ["B", 0.1225, 0.1582, 0.8709], ["B", 0.6522, 0.8741, 0.6973], ["Si", 0.4424, 0.5504, 0.7813], ["O", 0.2501, 0.0397, 0.6742], ["O", 0.0101, 0.7591, 0.6618], ["O", 0.4209, 0.5031, 0.7474], ["N", 0.8021, 0.3172, 0.8265], ["Si", 0.9743, 0.5868, 0.9333], ["B", 0.2976, 0.2641, 0.7942], ["O", 0.2822, 0.9575, 0.83], ["Si", 0.4976, 0.8149, 0.9517], ["O", 0.2749, 0.6756, 0.7257], ["N", 0.351, 0.6606, 0.9653]]}, "definitions": "The barrier for holes is the channel's valence edge less the insulator's, and that for electrons is the insulator's conduction edge less the channel's. By our own rule, the glass's valence edge passes over one filled level for every 20 anions, which in oxides usually puts it 0.2 to 0.7 eV under the highest, and with nitrogen can put it further. Its conduction edge passes over up to as many empty levels that are spread over fewer than ten atoms.", "run_times": ["r²SCAN and HSE06 on the channel's crystal (8 atoms): 8 s on 16 vCPUs (Intel Xeon).", "melt, quench and vibrations of the glass with PET-MAD, 6 runs (131 atoms): 1,328 to 3,482 s each on 4 vCPUs (AMD EPYC, Intel Xeon).", "r²SCAN relaxation of the glass in the DFT code, 6 runs (131 atoms): 194 to 590 s each on 16 vCPUs (Intel Xeon).", "levels of the glass in the DFT code, once with HSE06 and twice with dielectric-dependent PBE0, 6 runs (131 atoms): 362 to 572 s each on 16 vCPUs (Intel Xeon).", "melt and quench of the insulator on the channel with PET-MAD, 10 runs (297 atoms): 783 to 3,584 s each on 16 vCPUs (AMD EPYC, Intel Xeon).", "r²SCAN relaxation of the stack in the DFT code, 10 runs (393 atoms): 177 to 588 s each on 16 vCPUs (Intel Xeon)."]}